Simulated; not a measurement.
{"title": "Diffusion of Si through Ti₂AlN, by Al vacancies", "series": ["Guests in Ti₂AlN, on the Al site", "Si in conducting nitrides, on a metal's site"], "method": "Plane-wave PAW DFT in our DFT code, in a neutral periodic cell of the ideal crystal, of fixed size, at 0 K, with no zero-point energy or spin–orbit coupling. The learned potential PET-OMat-S 1.0 proposed starting structures, and gives none of the values. r²SCAN relaxed them with quicker settings: a 2×2×2 k-mesh, a smearing of 0.2 eV, coarser grids, larger cores for a host's late metals, and plane waves that fade out around 390 eV. r²SCAN's energies are single points at those structures, on a 6×6×5 mesh (interpolated from a coarser one) with that cutoff at 510 eV and a search for lower electronic and magnetic states, and are extrapolated from a smearing of 0.1 eV to none. PBEsol, RPBE and optB86b-vdW gave single points on the coarse mesh, with spin only where r²SCAN has moments and with those structures stretched to each one's own lattice, and take r²SCAN's correction for the mesh. ", "search": "The potential found 9 forms and tried 35 paths between them. r²SCAN then made 9 relaxations, screened the saddles that could matter by single points, and made 4 climbing-image elastic bands, from bent starts. No saddle's vibrations were calculated. The search allows one vacancy, within 5.9 Å of the guest, and at most one host atom on a wrong site, so it leaves out clusters of vacancies. This is diffusion through the perfect lattice, while in a real film grain boundaries are often much faster.", "definitions": "The migration barrier is the highest saddle of the lowest path found on which the guest can travel without end, over the defect's lowest form. The pair has to travel as a whole, so the vacancy must also get round the guest, or leave it and come back. A binding energy is positive where the two attract. The activation energies are the highest saddle over the lone guest on its site, with and without the cost of making the vacancy, and hold at low temperature while few guests are paired. But where a vacancy costs less than the binding energy, most guests on these sites are paired in equilibrium, so the one with equilibrium vacancies counts from the pair, and equals the migration barrier. Clusters aren't allowed for. A guest that prefers another sort of site has to pay that difference too. A removed host atom joins its own pure element (hexagonal close-packed Ti; face-centred cubic Al; N₂ gas), so energies for different sites aren't for one equilibrium. A relaxation volume is by how much the defect would swell the crystal at a fixed shape (which the bulk modulus also assumes), and directions are on the conventional cell's three axes.", "known_errors": "Against measurements, the main method's activation energies with equilibrium vacancies, taken at a pure element's chemical potential or midway between the two and not at these records' narrower limits, were 51% off on average (2.25 eV, and at worst 101% too high, for Mo in MoSi₂) for 10 cases in TiC, ZrC, NbC, NiAl, MoSi₂, TiSi₂, CoSi₂ and TiN, and 9 were too high. That misses our mark for the values. The other functionals erred alike. The cell's size and the search's limits explain a part. The rest, which wasn't tested, is probably that real samples are off stoichiometry, and diffuse by clusters of defects or along boundaries. So diffusion in a real film may be many decades faster. The barrier wasn't checked apart from the other terms. In tests, a final mesh 1.6 times as dense moved 9 barriers by 0.01 eV on average (0.4% of their size, and 0.03 eV at most), and 21 vacancies' formation energies by 0.03 eV on average (1.4% of their size, and 0.13 eV at most). Cells of twice the size moved 14 barriers by 0.09 eV on average (3.0% of their size, and 0.39 eV at most), and 12 vacancies' formation energies by 0.07 eV on average (2.3% of their size, and 0.29 eV at most). VASP in our DFT code's place moved 7 barriers by 0.01 eV on average (0.3% of their size, and 0.02 eV at most), and 4 vacancies' formation energies by 0.01 eV on average (0.3% of their size, and 0.02 eV at most). The search can miss a lower path or form. Of 53 routes that a test searched again, twice as hard and with other potentials, 4 ended with a saddle or a resting form over 0.1 eV lower, and 2 with one that much higher, by up to 23% of the barrier. Binding energies are less sure in proportion. The denser mesh moved 7 of them by 0.03 eV on average (9% of their size, and 0.06 eV at most), and the larger cells moved 10 by 0.04 eV (10%, and 0.14 eV at most).", "host": {"name": "Ti₂AlN", "structure": "layered MAX phase", "space_group": "P6_3/mmc (194)", "r²SCAN lattice constants, Å": [2.977, 2.977, 13.621], "r²SCAN bulk modulus, GPa": 167, "supercell": "128 sites, at least 11.91 Å from their images", "formation energy, eV per atom": {"r²SCAN": -1.3, "PBEsol": -1.29, "RPBE": -1.07, "optB86b-vdW": -1.28}, "r²SCAN mean Bader charges, e": {"Ti": 1.36, "Al": -0.84, "N": -1.88}}, "values": {"migration barrier, eV": {"r²SCAN": 0.83, "PBEsol": 0.81, "RPBE": 0.75, "optB86b-vdW": 0.77}, "vacancy's formation energy, eV": {"against pure Al": {"r²SCAN": 3.28, "PBEsol": 3.17, "RPBE": 2.95, "optB86b-vdW": 3.13}}, "activation energy with equilibrium vacancies, eV": {"against pure Al": {"r²SCAN": 3.93, "PBEsol": 3.83, "RPBE": 3.55, "optB86b-vdW": 3.74}}, "binding energy of the lowest pair, eV": {"r²SCAN": 0.17, "PBEsol": 0.15, "RPBE": 0.15, "optB86b-vdW": 0.15}, "activation energy at a fixed concentration of vacancies, eV": {"r²SCAN": 0.66, "PBEsol": 0.66, "RPBE": 0.6, "optB86b-vdW": 0.61}, "r²SCAN binding energy of a pair 5.16 Å apart, partly with the quicker settings, eV": 0.04, "the path's highest hop that moves the guest": {"in which": "the guest moves 2.87 Å", "its top over the lowest pair, eV": {"r²SCAN": 0.61, "PBEsol": 0.66, "RPBE": 0.59, "optB86b-vdW": 0.62}}, "directions": "That barrier is for travel within the (0 0 1) plane or any equivalent. No way in all three dimensions was established. A vacancy that goes further than 5.9 Å from the guest wasn't tried, and might open more directions at that barrier.", "agreement": "r²SCAN, PBEsol, RPBE and optB86b-vdW put the migration barrier from 0.75 to 0.83 eV, a spread of 10% of r²SCAN's value."}, "rates": {"about": "Each is log₁₀ of a rate in s⁻¹, as ν exp(−E/kT) with that functional's energy. ν is 4.1 THz, the frequency in a sine-shaped well of the limiting hop's r²SCAN height, length and mass. That leaves out the entropy and the number of equivalent hops, which can add two or more decades, and an error of 0.1 eV is 0.75 decades at 400 °C.", "one pair's passages over the highest saddle": {"100 °C": {"r²SCAN": 1.4, "PBEsol": 1.7, "RPBE": 2.5, "optB86b-vdW": 2.2}, "400 °C": {"r²SCAN": 6.4, "PBEsol": 6.6, "RPBE": 7.0, "optB86b-vdW": 6.9}, "800 °C": {"r²SCAN": 8.7, "PBEsol": 8.8, "RPBE": 9.1, "optB86b-vdW": 9.0}}}, "the lowest form, in r²SCAN": {"form": "The guest is on a site of Al, 0.06 Å from its centre. Empty site: Al (2.9 Å from the guest).", "guest's nearest atoms' distances, Å": {"Ti": [2.73, 2.73, 2.79, 2.79, 2.81, 2.81], "Al": [2.94, 2.97, 3.01, 3.04, 3.07]}, "guest's Bader charge, e": -1.64, "guest's Bader volume, Å³": 25.9, "guest's moment, μB": 0.01, "relaxation volume, Å³": -4.5, "atoms around the guest (x y z from it, Å)": "Ti -1.43 -0.82 -2.18; Ti -1.43 -0.82 2.18; Ti 1.52 -0.81 2.19; Ti 1.52 -0.81 -2.19; Ti 0.05 1.75 -2.20; Ti 0.05 1.75 2.20; Al -2.94 0.04 0.00; Al 1.49 -2.57 0.00; Al -1.47 2.63 0.00; Al 3.04 0.06 0.00; Al 1.57 2.63 0.00"}, "the highest saddle, in r²SCAN": {"on a hop in which": "an atom of Al moves 2.92 Å", "that atom's nearest atoms' distances, Å": {"Al": [2.56, 2.77], "Ti": [2.62, 2.63, 2.93, 2.94, 3.06, 3.06]}, "guest's nearest atoms' distances, Å": {"Ti": [2.77, 2.77, 2.77, 2.77, 2.79, 2.79], "Al": [2.97, 3.0, 3.03, 3.04, 3.05]}, "guest's moment, μB": 0.0, "relaxation volume, Å³": -2.0, "atoms around the guest (x y z from it, Å)": "Ti -1.51 -0.84 -2.16; Ti -1.51 -0.84 2.16; Ti 1.47 -0.83 -2.19; Ti 1.47 -0.83 2.19; Ti 0.00 1.73 -2.19; Ti 0.00 1.73 2.19; Al 1.46 -2.59 0.00; Al 3.00 0.04 0.00; Al 1.54 2.61 0.00; Al -3.02 0.28 0.00; Al -1.50 2.65 0.00"}, "path": {"about": "Energies here are r²SCAN's with the quicker settings, over form A, which is the lowest with the final ones. These hops can be repeated without end, and each round advances the guest by 2.58 Å along [1 2 0] on average.", "forms": {"A": {"energy, eV": 0.0, "form": "The guest is on a site of Al, 0.06 Å from its centre. Empty site: Al (2.9 Å from the guest)."}, "B": {"energy, eV": 0.14, "form": "The guest is on a site of Al, 0.01 Å from its centre. Empty site: Al (5.1 Å from the guest)."}}, "hops": [{"from": "A", "to": "B", "in which": "an atom of Al moves 2.92 Å", "top, eV": 0.82}, {"from": "B", "to": "A", "in which": "an atom of Al moves 2.92 Å", "top, eV": 0.82}, {"from": "A", "to": "A", "in which": "an atom of Al moves 2.89 Å", "top, eV": 0.67}, {"from": "A", "to": "A", "in which": "the guest moves 2.87 Å", "top, eV": 0.61}]}, "run_times": ["r²SCAN relaxation of the perfect supercell, in our DFT code (128 atoms): 70 s on 16 vCPUs (AMD EPYC).", "r²SCAN single points at the full cutoff, on the fine mesh with a search for lower electronic states, and on the coarse mesh, in our DFT code, 8 runs (127 to 128 atoms): 373 to 2,761 s each on 32 vCPUs (AMD EPYC, Intel Xeon).", "single points in PBEsol, RPBE, optB86b-vdW, in our DFT code, 4 runs (127 to 128 atoms): 147 to 1,753 s each on 8 vCPUs (AMD EPYC).", "relaxations of a reference crystal or molecule in each functional, in our DFT code, 10 runs (1 to 8 atoms): 6 to 39 s each on 8 vCPUs (AMD EPYC, Intel Xeon).", "a search for forms and paths with the learned potential PET-OMat-S 1.0, which only proposes structures (127 atoms): 350 s on 8 vCPUs (AMD EPYC).", "a stretch of the search for the lowest path, which is many r²SCAN relaxations and elastic bands, in our DFT code (127 atoms): 1,338 s on 16 vCPUs (AMD EPYC).", "single points in HSE06, in our DFT code (127 atoms): 5,906 s on 32 vCPUs (Intel Xeon).", "a search for single sites' forms with the learned potential PET-OMat-S 1.0, which only proposes structures, 2 runs (127 to 128 atoms): 84 to 326 s each on 4 vCPUs (AMD EPYC).", "r²SCAN relaxations of one site, in our DFT code, 2 runs (127 to 128 atoms): 86 to 142 s each on 8 vCPUs (AMD EPYC)."]}